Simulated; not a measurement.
{"formula": "PbBi2Ta2O9", "space_group": "Cmcm", "property": "refractive index and optical absorption", "method": {"name": "r²SCAN by independent particles, moved to HSE06's gap, without excitons, local fields, phonons or spin–orbit coupling", "program": "dft", "known_error": "In our tests on 54 crystals with direct gaps over 1.2 eV, it missed the refractive index measured below the gap by 3% on average, while Abbe numbers were about a quarter too high, and absorption near the edge was often only half the measured."}, "notes": ["If p, d or f levels of Pb and Bi form a band edge, spin–orbit coupling mixes them, which can brighten a weak or forbidden transition, though not one that parity forbids, and can shrink the spread between polarisations.", "The onsets share the error of HSE06's gap. In our tests on 25 oxides of early transition metals to which it gave 2 to 4 eV, HSE06 missed the measured gap, mostly an edge of absorption, by 0.4 eV on average, and was usually too wide."], "caution": "Some of these results are doubtful; see the notes after them.", "values": {"refractive_index_at_long_wavelengths": 2.32, "electronic_permittivity": 5.37, "refractive_index_at_589_nm": 2.39, "refractive_index_at_589_nm_by_polarisation": {"along a": 2.35, "along b": 2.43, "along c": 2.39}, "birefringence_at_long_wavelengths": 0.068, "birefringence_at_589_nm": 0.076, "abbe_number": 24, "onset_of_direct_absorption_at_1_per_μm_eV": 4.14, "onset_above_band_gap_eV": 0.99, "onset_of_direct_absorption_at_10_per_μm_eV": 4.92, "direct_absorption_at_589_nm_per_μm": 0, "efficiency_of_an_ideal_solar_cell_0.5_μm_thick_by_direct_absorption_percent": 0.1}, "structure": {"cell": {"a": 24.987, "b": 5.56, "c": 5.551}, "sites": [["Pb", "4c", 0, 0.2487, 0.25], ["Bi", "8g", 0.2004, 0.2902, 0.25], ["Ta", "8g", 0.0855, 0.7484, 0.25], ["O", "4c", 0, 0.7938, 0.25], ["O", "8e", 0.0876, 0, 0], ["O", "8e", 0.2493, 0, 0], ["O", "8e", 0.4304, 0, 0], ["O", "8g", 0.1587, 0.6751, 0.25]], "relaxed_in": "r²SCAN", "starting_structure": "a calculated one from the Materials Cloud three-dimensional crystals database, as copied in the data set Massive Atomic Diversity"}, "ground_state": {"method": "r²SCAN", "program": "dft", "energy_above_hull_meV_per_atom": 12, "magnetic_order": "none"}, "notes_on_the_results": {"notes": ["Every transition is moved up by 0.90 eV, which makes the least direct gap 3.74 eV, as in HSE06. The band gap in HSE06 is 3.15 eV, and without phonons nothing is absorbed between the two.", "The transition across r²SCAN's least direct gap, at Γ, is forbidden or nearly so: its Kane energy 2|p|²/m is under 0.01 eV. The first transition at that point whose mean Kane energy is 1 eV or more lies 1.04 eV higher.", "Direct absorption that is under 1 per μm, but can still matter in a thick piece, begins at the least direct gap of 3.74 eV.", "Some polarisation reaches 1 per μm at 3.86 eV, and at 4.60 eV all of them do, a spread of 0.73 eV. By axis, it is first reached at 4.11 eV along a, 3.86 eV along b and 4.60 eV along c.", "Up to 11 eV, the mean ε₂, smoothed by 0.1 eV, has a peak of 9.9 at 6.6 eV.", "Sunlight (AM1.5G) offers 1.2 mA/cm² above the band gap of 3.15 eV, of which a film 500 nm thick on a mirror, with no reflection at its front, absorbs 0.0 by direct transitions. With only the radiative loss of a perfect absorber with that gap, a film's efficiency would be 0.1%. With so indirect a gap a real film also absorbs with a phonon's help, as silicon does, and could be far more efficient.", "Spin–orbit coupling, which is left out, narrows the least direct gap by 0.12 eV, and may move the onsets by as much.", "The remaining notes are on the crystal's structure and ground state.", "Another structure of this formula, one built by analogy with a form of PbBi₂Nb₂O₉, in space group Cmc2_1, lies 6 meV per atom below the crystal.", "Without spin–orbit coupling, a wide gap in r²SCAN of an oxide of Bi is typically within about 10% of the measured edge of absorption."]}, "run_times": {"this_property": ["HSE06 single point with band energies (28 atoms, 32 k-points, bands at 1 k-point): 50 s on 16 vCPUs (AMD EPYC).", "r²SCAN single point with independent-particle optics, 2 runs (28 atoms, 48 k-points): 40 s (1 k-point for the optics, 64 empty bands) and 15 min (103 empty bands, k·p interpolation between the k-points) on 4 vCPUs (AMD EPYC).", "Together these used 76 vCPU-minutes."]}}